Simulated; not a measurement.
{"material": "amorphous In₇₁Ga₂₃Sn₆ oxide", "nominal_atomic_percent": {"Ga": 9.09, "In": 28.06, "O": 60.47, "Sn": 2.37}, "how_its_cells_were_made": "The learned potential PET-MAD-S 1.6 cooled 6 melts of about 100 atoms (starting temperature 3200 to 3600 K) at 70 to 240 K/ps, with its pressure corrected to DFT's, to 45% of their starting temperature, and then to 300 K in a few ps. VASP, in r²SCAN+rVV10 without spin, then relaxed each glass's atoms and volume at 0 K. Springs kept the hot anions from pairing. So fast a quench leaves more disorder than a real glass has, and the composition may really crystallise or unmix.", "cell": "Number 1 of 6. One cell's values scatter about the glass's.", "atoms_in_the_cell": {"Ga": 9, "In": 27, "O": 58, "Sn": 2}, "structure": {"method": "A learned potential's quench, last relaxed in r²SCAN+rVV10 by our DFT code.", "cubic_cell_side_angstrom": 10.688, "positions_angstrom": {"Ga": [[1.86, 0.23, 8.58], [3.71, 5.03, 6.97], [0.68, 5.5, 1.12], [6.92, 0.2, 6.74], [0.54, 5.38, 7.87], [2.19, 1.65, 0.9], [8.84, 4.95, 2.09], [7.37, 2.93, 10.56], [3.24, 4.36, 10.37]], "In": [[0.0, 8.17, 7.06], [3.05, 7.71, 2.22], [10.55, 2.31, 3.18], [4.52, 9.78, 0.11], [4.47, 1.42, 5.52], [7.2, 2.24, 3.68], [5.63, 6.62, 8.78], [7.89, 0.31, 1.04], [8.74, 5.97, 9.58], [0.5, 9.77, 1.16], [5.81, 5.87, 0.99], [4.33, 9.01, 7.1], [4.67, 2.29, 8.6], [4.77, 2.49, 2.02], [2.53, 4.55, 3.7], [8.31, 7.88, 1.58], [7.04, 3.73, 7.03], [1.8, 10.1, 5.03], [7.85, 9.15, 9.21], [1.56, 2.58, 6.45], [8.89, 10.01, 4.09], [7.57, 7.56, 6.15], [2.63, 7.51, 9.53], [9.46, 4.74, 5.16], [5.58, 9.47, 3.8], [10.65, 2.62, 9.88], [9.45, 1.41, 6.72]], "O": [[7.13, 9.77, 5.31], [5.84, 7.56, 4.82], [8.4, 10.63, 7.75], [7.22, 6.17, 2.53], [5.4, 1.04, 3.68], [10.31, 4.61, 9.26], [1.67, 9.04, 3.18], [4.36, 6.08, 2.61], [9.19, 9.48, 0.23], [3.86, 6.91, 7.6], [4.57, 7.26, 10.46], [1.99, 3.03, 10.34], [7.26, 5.4, 5.54], [2.49, 1.45, 5.02], [9.14, 3.46, 6.78], [9.4, 8.32, 5.28], [10.3, 6.05, 6.47], [6.71, 2.06, 1.39], [8.8, 1.03, 2.87], [6.64, 2.62, 8.91], [1.96, 4.45, 7.2], [7.34, 9.47, 2.55], [1.42, 7.93, 5.48], [9.67, 6.05, 3.54], [10.52, 3.91, 1.54], [7.76, 4.61, 0.47], [3.86, 5.28, 5.13], [7.25, 7.28, 10.47], [5.73, 3.76, 3.53], [0.91, 7.06, 8.59], [8.86, 7.7, 8.09], [5.23, 0.44, 7.3], [8.89, 1.85, 10.52], [1.21, 9.93, 7.18], [3.93, 1.13, 0.5], [2.93, 1.57, 7.88], [1.53, 6.21, 2.75], [0.76, 3.64, 4.64], [2.11, 8.59, 0.55], [6.47, 10.27, 10.29], [4.84, 4.06, 0.54], [2.79, 3.04, 2.33], [7.15, 5.39, 8.31], [3.95, 9.81, 5.25], [4.2, 4.56, 8.77], [10.42, 0.63, 4.99], [4.55, 9.1, 2.06], [1.14, 0.51, 10.25], [7.33, 1.81, 5.82], [4.91, 3.27, 6.62], [0.36, 1.79, 7.96], [6.27, 8.39, 7.72], [3.37, 9.53, 8.95], [0.95, 0.95, 2.08], [2.18, 5.78, 0.12], [9.94, 8.75, 2.65], [9.76, 6.4, 0.83], [8.75, 3.62, 3.49]], "Sn": [[0.28, 7.52, 3.91], [5.73, 5.69, 4.13]]}}, "density": {"method": "The volume that VASP's r²SCAN+rVV10 gave after the learned potential's quench.", "known_error": "It was 4% from the measured density (root mean square) in 45 oxide glasses and dense films.", "g_per_cm3": 6.66}, "thermal_conductivity": {"method": "Calculated by the harmonic theory of Allen and Feldman, in r²SCAN+rVV10 without spin, by our plane-wave PAW DFT code. That relaxed the cell's atoms again at its volume, to 0.003 eV/Å, and found its force constants by perturbation theory, at 500 eV and Γ. They were interpolated to 4×4×4 wavevectors, with the long-ranged forces of the Born charges. A mode's diffusivity sums its couplings to the others by the heat flux, and we gave that sum's delta function a Gaussian's standard deviation of 1.1 meV, which is four spacings of the lower half of the modes. The modes have Bose–Einstein statistics, and the structure is frozen at every temperature. Anharmonicity, the long free paths of sound waves, any electrons' heat and a film's interfaces are left out.", "known_error": "It usually reads low, and it failed its check on films. For about 55 bulk oxide glasses at room temperature, it gave a median 0.8 of the measured value, and 0.65 to 1.1 for eight in ten. About a quarter of those were measured as diffusivities, which we multiplied by our own heat capacities. For 19 oxide and nitride films the median was 0.8 too, but that range was 0.5 to 1.6, and it predicted the changes between one laboratory's films no better than assuming none. In–Zn and In–Ga–Zn oxides read 0.45 to 0.75, and no oxide of Hf or Zr could be checked. Other temperatures are nearly unchecked, and the cold values can be much lower still, as Si₃N₄'s was at 100 K.", "at_300_k_w_per_m_k": 0.826, "along_x_y_and_z_at_300_k_w_per_m_k": [0.871, 0.815, 0.793], "by_temperature_w_per_m_k": {"100 K": 0.469, "150 K": 0.615, "200 K": 0.714, "250 K": 0.78, "300 K": 0.826, "400 K": 0.881, "500 K": 0.911, "600 K": 0.928}}, "dielectric_response": {"method": "Perturbation theory in r²SCAN+rVV10 by our DFT code, on a shifted 2×2×2 mesh, with the ions' part from the harmonic modes at Γ. One soft mode can dominate that part in a cell.", "known_error": "These weren't themselves checked against measurements. In 356 oxide cells both constants were a median 2% above those of a method in VASP, whose static constant erred by about 25% against measured oxides. That one was 1.6 to 1.8 times too high for five of nine films with much La or Zr, and only 0.4 to 0.6 of the four highest measured constants, those of Nb₂O₅, SrTa₂O₆, LaLuO₃ and a bismuth borate.", "electronic_dielectric_constant": 4.38, "static_dielectric_constant": 17.4, "mean_born_charges_e": {"Ga": 2.98, "In": 3.3, "O": -2.14, "Sn": 4.01}}, "notes_on_the_results": {"remarks": ["1 of the 6 melts showed Bragg peaks at first, and ended amorphous only when cooled again, faster."]}, "run_times": ["r²SCAN+rVV10 relaxation, perturbation theory with a field and Allen–Feldman sums in our DFT code (96 atoms): 602 s on 16 vCPUs (AMD EPYC)."]}